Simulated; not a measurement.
{"formula": "BaCaZn2", "space_group": "Amm2", "property": "orbital make-up of the electronic states", "method": {"name": "r²SCAN, with Löwdin's projections of the states", "program": "our DFT code", "known_error": "In our tests on 61 crystals, our DFT code and VASP agreed within 0.05 eV on a centre and 1 point on a share nine times in ten, but another choice of orbitals often changes a share by 10 to 60% of itself, and typically moves a centre by 0.1 eV, or by 0.3 for an early metal's d and 0.7 for a metal's p."}, "notes": ["Our DFT code projects the states on free atoms' orbitals, made orthogonal by Löwdin's method, and our own script averages over energy, so counts and shares are approximate.", "A shell's centre is the mean energy of the middle 80% of its filled states, over all its element's atoms, and its marks are the means around their 10% and 90% points. Its count includes its share of the bonds, so a formally empty shell has one too.", "In our tests against measurement (in arXiv:1505.05245 and arXiv:2007.11150), r²SCAN put the d states of Zn and Cd 1.6 to 3.2 eV too high.", "Energies are from the Fermi level, and states are counted down to −17 eV. A shell may have gaps between its marks, so its centre is a mean and needn't be a level. Weight in a distant band can pull a mark far out, and the centre too.", "Densities of states are of both spins, and are converged to about 5%, except beside narrow peaks and in dips. Those at the Fermi level are averaged over about 0.1 eV, so beside a steep edge they take in its tail.", "The empty d shells of Ba and Ca are projected on for the shares, and not for the counts.", "The d shells of Ba and Ca are wide enough to take in part of the neighbours' states, so their weight at the Fermi level can be too high.", "These states are calculated without spin–orbit coupling, which would split Ba 5p."], "caution": "Some of these results are doubtful; see the notes after them.", "values": {"filled_shells": {"Ba 5p": {"electrons_per_atom": 6.0, "centre_eV": -14.12, "lower_mark_eV": -14.2, "upper_mark_eV": -14.0}, "Zn 3d": {"electrons_per_atom": 10.0, "centre_eV": -7.33, "lower_mark_eV": -7.7, "upper_mark_eV": -7.0}}, "states_at_the_fermi_level_per_eV_per_atom": 0.71, "mean_states_per_eV_per_atom_in_ranges_from_the_fermi_level": {"−1.5 to 0 eV": 0.57, "−0.3 to 0 eV": 0.67, "0 to 0.3 eV": 0.78, "0 to 1.5 eV": 0.91}, "shares_at_the_fermi_level_percent": {"Ba 5d": 39, "Ca 3d": 20, "the rest": 41}, "states_at_the_fermi_level_per_eV_per_atom_of_its_element": {"Ba 5d": 1.1, "Ca 3d": 0.57, "Zn 3d": 0.006}}, "structure": {"cell": {"a": 4.599, "b": 4.642, "c": 11.74}, "sites": [["Ba", "2a", 0, 0, 0], ["Ca", "2b", 0.5, 0, 0.2837], ["Zn", "2a", 0, 0, 0.7098], ["Zn", "2b", 0.5, 0, 0.6116]], "relaxed_in": "r²SCAN", "starting_structure": "a calculated one from the Alexandria database"}, "ground_state": {"method": "r²SCAN", "program": "our DFT code", "energy_above_hull_meV_per_atom": 54, "magnetic_order": "ferromagnetic", "kind_of_order_is_decided_in_this_method": false}, "notes_on_the_results": {"notes": ["Within 1.5 eV of the Fermi level the density of states, per eV and atom and averaged over about 0.1 eV, is highest (1.22) at +0.70 eV. Within 1.5 eV of the Fermi level it is lowest (0.37) at −0.90 eV.", "The rest of the states lies in shells that aren't named, such as most elements' outer s, or in no orbital, as between the atoms. At the Fermi level it is so large that the named shells are a poor description. Most metals' empty p shells aren't projected on, so their neighbours' counts and shares take in part of that weight.", "The remaining notes are on the crystal's structure and ground state.", "The magnetic order is undecided, since no order with opposed spins was tried. DFT often gives a metal weak moments that the real one lacks, so this one's may not be real."]}, "run_times": {"this_property": ["Our DFT code, r²SCAN single point with density of states, 2 runs (4 atoms, 8×8×8 k-mesh, 3,150-point k-mesh for the density of states, spin-polarised): 34 to 91 s each on 16 vCPUs.", "Of these, the runs added for the analysis of the shells (methods run: r²SCAN) used 24 vCPU-minutes.", "Of these, the runs added for the analysis of the Fermi level (methods run: r²SCAN) used 9.1 vCPU-minutes.", "A calculation may also rest on runs that weren't added for it."]}}